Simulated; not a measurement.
{"material": "amorphous Ge₀.₉Ti₀.₁O₂ on monolayer WS₂", "family": "amorphous insulators on monolayer channels", "design": {"channel": "WS2", "host": "Ge", "guest": "Ti", "share": 0.1, "nitrogen": 0}, "what": "one periodic stack of amorphous Ge₀.₉Ti₀.₁O₂ and monolayer WS₂, with two interfaces", "formula": "Ti4W12Ge37H8O86S24", "method": "A stack is periodic, with one perfect trigonal prismatic sheet of 12 formula units between the two faces of a film of the insulator. The film was melted and quenched alone by the learned potential PET-MAD, with every mass set to 25 u, and four hydrogens on each face, which extra anions balance (two H₂O in an oxide). Restraints kept it within 21 Å, the anions apart, and each hydrogen on an anion near its face. That potential, with D3's dispersion, laid the sheet on the film and set the stack's height. Then r²SCAN+rVV10 relaxed its atoms for up to about eight steps at Γ, and r²SCAN at one other k-point lined up the sheet and the film's middle by the potentials at their atoms. The insulator's edges are medians over 6 cells of the glass alone, which PET-MAD quenched and r²SCAN relaxed. They are from PBE0 with 1/ε∞ of exact exchange, in one snapshot of PET-MAD's zero-point and 300 K vibrations. The sheet is cut from the 2H crystal, as r²SCAN+rVV10 relaxes that. Its edges are the free sheet's in HSE06, each moved as spin–orbit coupling moves r²SCAN's. The code is our DFT code, but for the crystal, the spin–orbit shifts and the glass's ε∞, which are VASP's.", "check_against_measurements": {"summary": "This method failed its check, against 20 barriers for holes by photoemission on MoS₂ and WS₂ of one or more layers. A change of insulator was 1.31 eV off (root mean square), where 0.5 was allowed and predicting no change gives 1.28. The values were 1.0 eV off, and the worst, one each of TiO₂ and ZnO, 2.5 eV. Three changes of channel on silica were 0.95 eV off, against 0.57. Six conduction edges by internal photoemission were from 0.4 eV too low to 1.4 eV too high. These figures are from before hydrogen was tethered to the anions in the melt. The channel's gap, which the barrier for electrons subtracts, is unchecked, as are the density, the permittivity and the bonds.", "properties": {}}, "caveats": ["The barriers rest on the dipoles of the film's faces, which the potential and the assumed amount of hydrogen set, and the standard errors leave that out. The potential feels no long-range field, and nothing keeps a film unpolarised. So a stack's barriers are for the film's middle, between faces whose own can differ by 2 eV. An insulator that is grown on a sheet may meet it quite differently, and its screening of the sheet's gap isn't included.", "A stack has a gap if r²SCAN gives it over 0.3 eV at its one k-point. The others are averaged in, and the mean is unsound if they are the majority.", "By our own rule, a cell is partly crystallised if its cations' strongest Bragg peak is over half a perfect crystal's. Glassy ones have 0.15 to 0.4 of it, and some lie between.", "The hybrid's gaps of these glasses can miss those of real films by about 2 eV either way. Silica's is 9.9 eV against a measured 8.9 (Afanas'ev and Stesmans, 2000).", "The quick quench leaves defects in some films, such as molecules of water, or silicon with under four anions."], "this_stack": {"electron_barrier_ev": -0.424, "hole_barrier_ev": 5.076, "r2scan_gap_at_one_k_point_ev": 0.8}, "mean_of_all_stacks": {"electron_barrier_ev": 0.272, "hole_barrier_ev": 4.384, "percent_with_a_gap": 100.0}, "partly_crystallised": false, "strongest_bragg_peak_of_the_cations": 0.219, "closest_pair_across_without_hydrogen": {"atoms": "S–O", "angstrom": 2.91}, "hydrogens_on_no_anion": 0, "oxygens_with_two_or_more_hydrogens": 0, "quench_ps": 15.0, "structure_from_learned_potential": {"lattice_angstrom": [[10.97, 0.0, 0.0], [-5.485, 9.5, 0.0], [0.0, 0.0, 27.423]], "sites_fractional": [["W", 0.1852, 0.6788, 0.0528], ["S", 0.852, 0.3481, 0.9968], ["S", 0.8517, 0.3454, 0.1099], ["W", 0.3514, 0.0122, 0.0523], ["S", 0.0176, 0.6779, 0.9965], ["S", 0.0191, 0.6805, 0.1099], ["W", 0.1851, 0.179, 0.0521], ["S", 0.8519, 0.845, 0.995], ["S", 0.8513, 0.8477, 0.1085], ["W", 0.3522, 0.5118, 0.0532], ["S", 0.0193, 0.1803, 0.9952], ["S", 0.018, 0.1782, 0.109], ["W", 0.519, 0.8463, 0.0528], ["S", 0.1869, 0.5125, 0.9965], ["S", 0.1851, 0.5124, 0.1099], ["W", 0.5182, 0.3459, 0.0526], ["S", 0.1849, 0.012, 0.9953], ["S", 0.1848, 0.0126, 0.1093], ["W", 0.6852, 0.6791, 0.0526], ["S", 0.3521, 0.3464, 0.9955], ["S", 0.3509, 0.3442, 0.1094], ["W", 0.852, 0.0129, 0.0514], ["S", 0.518, 0.6788, 0.996], ["S", 0.5193, 0.6801, 0.1099], ["W", 0.6853, 0.1793, 0.0524], ["S", 0.3522, 0.8452, 0.996], ["S", 0.3515, 0.8463, 0.1093], ["W", 0.8514, 0.5129, 0.0535], ["S", 0.5186, 0.1795, 0.9955], ["S", 0.5182, 0.1786, 0.1093], ["W", 0.0183, 0.846, 0.0525], ["S", 0.6858, 0.5124, 0.9959], ["S", 0.6842, 0.513, 0.1099], ["W", 0.0188, 0.3459, 0.0527], ["S", 0.6842, 0.0126, 0.9951], ["S", 0.6878, 0.0137, 0.1085], ["O", 0.5396, 0.6291, 0.5347], ["Ge", 0.6755, 0.1079, 0.6964], ["O", 0.0129, 0.6927, 0.5363], ["O", 0.7832, 0.9745, 0.3728], ["O", 0.8461, 0.5125, 0.4321], ["O", 0.4432, 0.4512, 0.2178], ["Ge", 0.8231, 0.2117, 0.7898], ["O", 0.021, 0.9695, 0.5441], ["Ge", 0.81, 0.905, 0.4269], ["Ge", 0.7162, 0.4428, 0.3297], ["O", 0.1583, 0.9894, 0.694], ["O", 0.1396, 0.6655, 0.8172], ["Ge", 0.8496, 0.5482, 0.5401], ["O", 0.8386, 0.0626, 0.7941], ["Ge", 0.7344, 0.5905, 0.4303], ["O", 0.4138, 0.468, 0.3229], ["Ge", 0.7474, 0.5692, 0.8426], ["Ge", 0.3024, 0.7705, 0.7899], ["O", 0.2544, 0.7689, 0.7293], ["Ge", 0.401, 0.6193, 0.3224], ["O", 0.8954, 0.5467, 0.3147], ["O", 0.1817, 0.8168, 0.9051], ["O", 0.1114, 0.8171, 0.3729], ["Ge", 0.7459, 0.5704, 0.729], ["Ge", 0.1316, 0.1535, 0.3012], ["O", 0.558, 0.5559, 0.4394], ["Ge", 0.9758, 0.8612, 0.6981], ["O", 0.2845, 0.7816, 0.5292], ["O", 0.673, 0.6784, 0.8357], ["O", 0.7086, 0.9658, 0.686], ["O", 0.4605, 0.2118, 0.626], ["O", 0.9243, 0.8878, 0.7556], ["O", 0.1423, 0.7026, 0.626], ["O", 0.509, 0.3394, 0.5308], ["O", 0.4253, 0.7138, 0.7938], ["Ge", 0.1836, 0.9945, 0.3917], ["O", 0.099, 0.292, 0.309], ["O", 0.6772, 0.2788, 0.3636], ["Ti", 0.5287, 0.6243, 0.7925], ["Ge", 0.0838, 0.0679, 0.491], ["O", 0.0986, 0.4828, 0.497], ["O", 0.7435, 0.5416, 0.59], ["O", 0.2458, 0.9729, 0.5788], ["Ge", 0.2623, 0.6167, 0.5163], ["O", 0.0631, 0.1713, 0.7291], ["O", 0.8495, 0.0579, 0.5868], ["Ti", 0.4966, 0.3657, 0.6587], ["O", 0.6532, 0.4188, 0.6929], ["O", 0.1683, 0.3585, 0.4131], ["O", 0.6068, 0.9761, 0.2995], ["O", 0.1375, 0.3166, 0.8871], ["Ge", 0.4246, 0.054, 0.5987], ["O", 0.619, 0.624, 0.7357], ["O", 0.4129, 0.9203, 0.6365], ["O", 0.3681, 0.647, 0.4651], ["O", 0.5362, 0.9344, 0.2013], ["O", 0.3734, 0.9397, 0.8159], ["Ge", 0.5272, 0.1458, 0.3977], ["Ge", 0.0013, 0.3493, 0.8783], ["Ge", 0.9952, 0.0589, 0.782], ["O", 0.1311, 0.1711, 0.6265], ["O", 0.101, 0.0661, 0.3574], ["O", 0.6752, 0.5378, 0.3683], ["Ti", 0.829, 0.3456, 0.4187], ["Ge", 0.536, 0.6757, 0.4728], ["Ge", 0.1763, 0.1603, 0.6879], ["O", 0.3654, 0.1117, 0.3777], ["O", 0.2945, 0.5588, 0.5714], ["O", 0.7864, 0.5255, 0.7852], ["O", 0.7914, 0.3681, 0.5288], ["Ge", 0.0032, 0.7322, 0.3211], ["Ge", 0.696, 0.9776, 0.6217], ["O", 0.5277, 0.0923, 0.5449], ["O", 0.847, 0.2125, 0.9052], ["O", 0.9541, 0.3858, 0.3707], ["O", 0.3008, 0.2053, 0.2789], ["O", 0.6627, 0.1624, 0.8202], ["O", 0.7415, 0.5856, 0.5009], ["O", 0.5139, 0.74, 0.3654], ["O", 0.4196, 0.4455, 0.8122], ["O", 0.9102, 0.8844, 0.6416], ["O", 0.9011, 0.6505, 0.8764], ["O", 0.1041, 0.107, 0.8302], ["O", 0.5829, 0.8173, 0.5941], ["Ge", 0.4405, 0.3787, 0.2745], ["O", 0.0457, 0.5128, 0.9048], ["Ge", 0.4496, 0.6419, 0.606], ["O", 0.893, 0.2572, 0.4575], ["O", 0.5184, 0.0525, 0.7281], ["O", 0.345, 0.3039, 0.6964], ["O", 0.5364, 0.9933, 0.3986], ["Ge", 0.6084, 0.2573, 0.5182], ["Ge", 0.0668, 0.662, 0.874], ["O", 0.6159, 0.4116, 0.8691], ["Ge", 0.074, 0.3278, 0.4685], ["Ge", 0.6096, 0.923, 0.3592], ["O", 0.6126, 0.2353, 0.4527], ["O", 0.2274, 0.5714, 0.3371], ["Ge", 0.1147, 0.3984, 0.3584], ["Ge", 0.4504, 0.3175, 0.8391], ["O", 0.1465, 0.247, 0.5049], ["Ge", 0.5975, 0.5142, 0.5534], ["O", 0.3787, 0.6519, 0.6624], ["O", 0.937, 0.7934, 0.205], ["O", 0.9513, 0.0505, 0.4518], ["O", 0.0139, 0.055, 0.2551], ["Ge", 0.8936, 0.8752, 0.2508], ["Ti", 0.293, 0.7569, 0.667], ["Ge", 0.9866, 0.0251, 0.6002], ["O", 0.4436, 0.6956, 0.2636], ["O", 0.6601, 0.8523, 0.4632], ["O", 0.5007, 0.5073, 0.6131], ["Ge", 0.5027, 0.096, 0.7887], ["O", 0.1836, 0.0147, 0.4555], ["O", 0.8077, 0.2494, 0.7283], ["O", 0.9586, 0.3603, 0.8168], ["O", 0.1236, 0.7722, 0.2725], ["O", 0.4567, 0.2252, 0.7872], ["O", 0.8931, 0.8006, 0.3076], ["O", 0.9032, 0.6788, 0.6978], ["O", 0.5996, 0.3763, 0.2809], ["Ge", 0.167, 0.7905, 0.5704], ["O", 0.3338, 0.1956, 0.8801], ["Ge", 0.585, 0.866, 0.2497], ["O", 0.8532, 0.7732, 0.4222], ["O", 0.7288, 0.8495, 0.2337], ["O", 0.665, 0.1257, 0.6317], ["H", 0.4768, 0.9702, 0.2127], ["H", 0.4463, 0.5405, 0.222], ["H", 0.0114, 0.7776, 0.2168], ["H", 0.1635, 0.7114, 0.2745], ["H", 0.2442, 0.8891, 0.8825], ["H", 0.1222, 0.2354, 0.8654], ["H", 0.2413, 0.1445, 0.8624], ["H", 0.7627, 0.2027, 0.8902]]}, "structure_after_r2scan": {"lattice_angstrom": [[10.97, 0.0, 0.0], [-5.485, 9.5, 0.0], [0.0, 0.0, 27.423]], "sites_fractional": [["W", 0.194, 0.7031, 0.0519], ["S", 0.8596, 0.3711, 0.9955], ["S", 0.8604, 0.3692, 0.1093], ["W", 0.3602, 0.0368, 0.0516], ["S", 0.0256, 0.7018, 0.9955], ["S", 0.028, 0.7041, 0.1092], ["W", 0.1941, 0.2034, 0.0513], ["S", 0.8607, 0.8695, 0.994], ["S", 0.8605, 0.8719, 0.1084], ["W", 0.3609, 0.5364, 0.0518], ["S", 0.0283, 0.2044, 0.994], ["S", 0.0272, 0.2029, 0.1085], ["W", 0.5277, 0.8702, 0.052], ["S", 0.1952, 0.537, 0.9948], ["S", 0.194, 0.5363, 0.1091], ["W", 0.5271, 0.3702, 0.0517], ["S", 0.1936, 0.0363, 0.9942], ["S", 0.1938, 0.0371, 0.1089], ["W", 0.6941, 0.7036, 0.0518], ["S", 0.3611, 0.3706, 0.9941], ["S", 0.3599, 0.3691, 0.1086], ["W", 0.8611, 0.0374, 0.0507], ["S", 0.5274, 0.7034, 0.9946], ["S", 0.5275, 0.7031, 0.1091], ["W", 0.6936, 0.2034, 0.0517], ["S", 0.3611, 0.8698, 0.9948], ["S", 0.3606, 0.8705, 0.109], ["W", 0.8598, 0.5366, 0.0527], ["S", 0.527, 0.2035, 0.9943], ["S", 0.5268, 0.2032, 0.1089], ["W", 0.0272, 0.8704, 0.0517], ["S", 0.6944, 0.537, 0.9947], ["S", 0.6927, 0.5368, 0.1094], ["W", 0.0274, 0.3702, 0.0517], ["S", 0.6927, 0.0363, 0.9942], ["S", 0.6961, 0.038, 0.1081], ["O", 0.5494, 0.6304, 0.5337], ["Ge", 0.6623, 0.1046, 0.6971], ["O", 0.023, 0.6874, 0.5316], ["O", 0.7871, 0.9649, 0.3715], ["O", 0.8541, 0.5052, 0.4335], ["O", 0.4386, 0.4282, 0.2209], ["Ge", 0.8092, 0.2159, 0.7899], ["O", 0.006, 0.9486, 0.5458], ["Ge", 0.8159, 0.8968, 0.4254], ["Ge", 0.7249, 0.4318, 0.3308], ["O", 0.1459, 0.9825, 0.6931], ["O", 0.1299, 0.6665, 0.8164], ["Ge", 0.8576, 0.5483, 0.5399], ["O", 0.8248, 0.0661, 0.7911], ["Ge", 0.742, 0.5836, 0.4306], ["O", 0.4217, 0.4577, 0.3264], ["Ge", 0.7364, 0.5743, 0.8406], ["Ge", 0.2904, 0.7718, 0.7883], ["O", 0.2378, 0.7658, 0.7275], ["Ge", 0.4035, 0.606, 0.3257], ["O", 0.9053, 0.5301, 0.3169], ["O", 0.1732, 0.8285, 0.9025], ["O", 0.1238, 0.8022, 0.3753], ["Ge", 0.7335, 0.5649, 0.7278], ["Ge", 0.1352, 0.1354, 0.3052], ["O", 0.5642, 0.5473, 0.4387], ["Ge", 0.9629, 0.8569, 0.6993], ["O", 0.2932, 0.7707, 0.5305], ["O", 0.663, 0.6833, 0.8301], ["O", 0.6992, 0.9645, 0.6879], ["O", 0.4534, 0.2033, 0.626], ["O", 0.9112, 0.8872, 0.7558], ["O", 0.1336, 0.6934, 0.6234], ["O", 0.5174, 0.3404, 0.5329], ["O", 0.4179, 0.7218, 0.7894], ["Ge", 0.1861, 0.9762, 0.3955], ["O", 0.1037, 0.2748, 0.3131], ["O", 0.6835, 0.2695, 0.3666], ["Ti", 0.5183, 0.6279, 0.7879], ["Ge", 0.0798, 0.0486, 0.4935], ["O", 0.1029, 0.4686, 0.4985], ["O", 0.7555, 0.5504, 0.5896], ["O", 0.2514, 0.9685, 0.5755], ["Ge", 0.2668, 0.6046, 0.5166], ["O", 0.0439, 0.1642, 0.7236], ["O", 0.84, 0.0521, 0.5874], ["Ti", 0.4868, 0.3569, 0.6586], ["O", 0.6445, 0.4113, 0.6919], ["O", 0.1685, 0.3365, 0.4176], ["O", 0.5961, 0.9626, 0.3017], ["O", 0.148, 0.3494, 0.877], ["Ge", 0.4286, 0.0485, 0.5994], ["O", 0.6068, 0.6192, 0.7307], ["O", 0.4018, 0.9059, 0.6358], ["O", 0.3706, 0.6351, 0.4648], ["O", 0.5564, 0.9142, 0.1999], ["O", 0.3571, 0.9416, 0.8132], ["Ge", 0.5333, 0.1376, 0.4008], ["Ge", 0.9992, 0.3642, 0.8749], ["Ge", 0.9811, 0.0623, 0.7796], ["O", 0.1246, 0.1611, 0.6238], ["O", 0.104, 0.0493, 0.3619], ["O", 0.6864, 0.5302, 0.3687], ["Ti", 0.8348, 0.3366, 0.4218], ["Ge", 0.5403, 0.6674, 0.4712], ["Ge", 0.1643, 0.1532, 0.6862], ["O", 0.3681, 0.0999, 0.3841], ["O", 0.2989, 0.5445, 0.5713], ["O", 0.7701, 0.5194, 0.7842], ["O", 0.7967, 0.3662, 0.5316], ["Ge", 0.0172, 0.7159, 0.3229], ["Ge", 0.689, 0.9699, 0.6237], ["O", 0.5295, 0.0887, 0.5448], ["O", 0.8558, 0.2148, 0.901], ["O", 0.9593, 0.3702, 0.3746], ["O", 0.3068, 0.1901, 0.2853], ["O", 0.6469, 0.1621, 0.8191], ["O", 0.7482, 0.5812, 0.5002], ["O", 0.5173, 0.7301, 0.3681], ["O", 0.4103, 0.4498, 0.8075], ["O", 0.8939, 0.8796, 0.6433], ["O", 0.8932, 0.6651, 0.8719], ["O", 0.0988, 0.1197, 0.825], ["O", 0.5795, 0.8077, 0.5966], ["Ge", 0.4436, 0.3641, 0.2782], ["O", 0.0292, 0.5206, 0.9029], ["Ge", 0.4462, 0.6339, 0.6091], ["O", 0.8918, 0.2444, 0.4622], ["O", 0.5026, 0.0519, 0.7264], ["O", 0.3327, 0.2976, 0.6948], ["O", 0.5474, 0.9881, 0.4022], ["Ge", 0.6145, 0.2561, 0.5201], ["Ge", 0.0573, 0.6727, 0.8729], ["O", 0.6042, 0.4185, 0.8675], ["Ge", 0.0724, 0.3087, 0.4723], ["Ge", 0.6111, 0.9131, 0.3606], ["O", 0.6196, 0.2316, 0.4551], ["O", 0.2313, 0.554, 0.3435], ["Ge", 0.1192, 0.3799, 0.3626], ["Ge", 0.4397, 0.3238, 0.8372], ["O", 0.1419, 0.2265, 0.5094], ["Ge", 0.6057, 0.5169, 0.5541], ["O", 0.3677, 0.6404, 0.6638], ["O", 0.9182, 0.7701, 0.2075], ["O", 0.9552, 0.0409, 0.4522], ["O", 0.0184, 0.0359, 0.2593], ["Ge", 0.8942, 0.8563, 0.2563], ["Ti", 0.2792, 0.7446, 0.6669], ["Ge", 0.975, 0.0151, 0.6003], ["O", 0.4339, 0.6814, 0.2672], ["O", 0.6645, 0.8435, 0.461], ["O", 0.5065, 0.5062, 0.6136], ["Ge", 0.4888, 0.0984, 0.7872], ["O", 0.1792, 0.9925, 0.4595], ["O", 0.7923, 0.2504, 0.7273], ["O", 0.945, 0.3686, 0.8139], ["O", 0.138, 0.7586, 0.2748], ["O", 0.4455, 0.2295, 0.7854], ["O", 0.9083, 0.7866, 0.3125], ["O", 0.8938, 0.6751, 0.6983], ["O", 0.6041, 0.3635, 0.2835], ["Ge", 0.1725, 0.786, 0.5683], ["O", 0.3241, 0.2046, 0.879], ["Ge", 0.5812, 0.8491, 0.2535], ["O", 0.8615, 0.7665, 0.4222], ["O", 0.7221, 0.8206, 0.2502], ["O", 0.6478, 0.1133, 0.6313], ["H", 0.4715, 0.9205, 0.1984], ["H", 0.4462, 0.52, 0.2222], ["H", 0.0094, 0.7766, 0.2085], ["H", 0.1565, 0.6828, 0.268], ["H", 0.2384, 0.8987, 0.8798], ["H", 0.1297, 0.2646, 0.8577], ["H", 0.2311, 0.1521, 0.8624], ["H", 0.769, 0.2171, 0.8993]]}, "definitions": "The barrier for holes is the channel's valence edge less the insulator's, and that for electrons is the insulator's conduction edge less the channel's. By our own rule, the glass's valence edge passes over one filled level for every 20 anions, which in oxides usually puts it 0.2 to 0.7 eV under the highest, and with nitrogen can put it further. Its conduction edge passes over up to as many empty levels that are spread over fewer than ten atoms.", "run_times": ["r²SCAN and HSE06 on the channel in our DFT code, 2 runs (3 to 12 atoms): 22 to 28 s each on 16 vCPUs (AMD EPYC, Intel Xeon).", "melt, quench and vibrations of the glass with PET-MAD, 6 runs (114 atoms): 1,868 to 2,656 s each on 4 vCPUs (AMD EPYC).", "r²SCAN relaxation of the glass in our DFT code, 6 runs (114 atoms): 169 to 753 s each on 16 vCPUs (AMD EPYC).", "levels of the glass in our DFT code, once with HSE06 and twice with dielectric-dependent PBE0, 6 runs (114 atoms): 479 to 889 s each on 16 vCPUs (AMD EPYC, Intel Xeon).", "melt and quench of the film with PET-MAD, 16 runs (135 atoms): 2,053 to 2,672 s each on 4 vCPUs (AMD EPYC).", "relaxation of the sheet on the film with PET-MAD and D3, 16 runs (171 atoms): 471 to 652 s each on 4 vCPUs (AMD EPYC).", "r²SCAN+rVV10 relaxation of the stack in our DFT code, 16 runs (171 atoms): 88 to 171 s each on 16 vCPUs (AMD EPYC, Intel Xeon)."]}